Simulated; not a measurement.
{"formula": "YMoN3", "space_group": "Ama2", "property": "relaxed structure and formation energy", "method": {"name": "r²SCAN", "program": "dft", "known_error": "On compounds other than oxides and halides in our tests, it missed measured formation enthalpies by 0.06 eV per atom and volumes by 1.6% on average. Its competing phases and elements may have used one too. Put on one zero, their energies agreed within 0.13 meV per atom in nine of ten, but about one magnetic run in fifty ended in another state."}, "notes": ["A learned potential took the relaxation's first steps, and DFT finished it. No distortion of lower symmetry was looked for, except any that an order of spins or orbitals brings, so the crystal may be unstable against one.", "The hull is built from a list of measured and predicted phases of these elements, in the same method. Most of those were relaxed by a learned potential and then loosely by DFT, which in a few left the potential's cell as it was.", "In our tests the cohesive energies of 22 transition metals missed by 0.4 eV per atom on average, and a compound carries its elements' errors in proportion.", "A label such as N1 counts that element's sites, in the structure's order.", "The formation energy is relative to hcp Y (ferromagnetic in r²SCAN, unlike the real metal; the moments lower that metal by about 40 meV per Y atom), bcc Mo and N₂ molecules.", "The gap in r²SCAN is typically 20 to 30% too narrow, by our tests."], "structure": {"cell": {"a": 3.741, "b": 14.45, "c": 5.405}, "sites": [["Y", "4b", 0.25, 0.1676, 0], ["Mo", "4b", 0.25, 0.4114, 0.0508], ["N", "4b", 0.25, 0.0551, 0.6482], ["N", "4b", 0.25, 0.3028, 0.2301], ["N", "4b", 0.25, 0.3852, 0.7298]], "relaxed_in": "r²SCAN", "before_relaxation": {"source": "a calculated one from the Alexandria database", "space_group": "Ama2", "cell": {"a": 3.758, "b": 14.605, "c": 5.453}, "sites": [["Y", "4b", 0.25, 0.1675, 0], ["Mo", "4b", 0.25, 0.4112, 0.0509], ["N", "4b", 0.25, 0.0545, 0.6506], ["N", "4b", 0.25, 0.3022, 0.2295], ["N", "4b", 0.25, 0.3851, 0.7282]]}}, "values": {"formation_energy_eV_per_atom": -1.081, "energy_above_hull_meV_per_atom": 34, "cohesive_energy_eV_per_atom": 5.9, "band_gap_eV": 1.26, "gap_is_direct": false, "least_direct_gap_eV": 1.6, "density_g_per_cm3": 5.16, "volume_Å3_per_atom": 14.61, "magnetic_order": "none", "dimensions_of_bonding": 3, "is_polar": true, "nearest_neighbours_Å": {"Mo–N": 1.78, "Y–N": 2.32}, "neighbours": {"Y": "6 N at 2.32 to 2.50 Å and 3 Mo (2 at 3.27 and 1 at 3.53 Å)", "Mo": "5 N at 1.78 to 2.14 Å, 2 Mo at 3.17 Å and 3 Y (2 at 3.27 and 1 at 3.53 Å) [distorted MoN₅ square pyramid]", "N1": "3 Mo (2 at 2.00 and 1 at 2.14 Å) and 1 Y at 2.50 Å", "N2": "1 Mo at 1.85 Å and 3 Y (1 at 2.32 and 2 at 2.41 Å)", "N3": "1 Mo at 1.78 Å and 2 Y at 2.37 Å"}, "shortest_distances_of_other_pairs_Å": {"Y–Y": 3.74}, "lowest_mixture_of_other_formulas": [{"formula": "YMoN2", "space_group": "Pnma", "share_of_atoms": 0.8, "formation_energy_eV_per_atom": -1.312, "structure_is_from": "Alexandria"}, {"formula": "N2", "space_group": "Pa-3", "share_of_atoms": 0.2, "formation_energy_eV_per_atom": -0.016, "structure_is_from": "the Materials Project"}], "energy_above_that_mixture_meV_per_atom": -29}, "notes_on_the_results": {"notes": ["Through its 6 N, Y shares edges with 2 Y and 2 Mo, and corners with 4 Y (Y–N–Y 118°) and 4 Mo. Through its 5 N, Mo shares edges with 2 Y and 2 Mo, and corners with 4 Y and 2 Mo (Mo–N–Mo 138°).", "The crystal lies 34 meV per atom above another structure of this formula, one from the Materials Project in space group C2/c. That structure has a formation energy of −1.115 eV per atom and 15.0 Å³ per atom, and is listed with 20 atoms in its primitive cell. On its own mesh of k-points, that structure's gap is 2.3 eV in r²SCAN.", "No moments survive from a start with parallel spins.", "The band gap is indirect, from a point near k = (0.3, 0.02, 0.01) to the zone-boundary point k = (0, 1, 0). The least direct gap lies at the zone-boundary point k = (0, 1, 0). Here k is in the reciprocal axes of the conventional cell."]}, "run_times": {"relaxation_and_ground_state": ["The learned potential PET-MAD, first guess at the structure, which DFT may not use (10 atoms): 18 s on 4 vCPUs (AMD EPYC).", "r²SCAN single point, 2 runs (10 atoms): 13 s (80 k-points, spin-polarised) and 17 s (280 k-points) on 4 vCPUs (AMD EPYC).", "r²SCAN relaxation (10 atoms, 80 k-points, 7 steps): 16 s on 4 vCPUs (AMD EPYC).", "r²SCAN single point with band energies, 3 runs (10 atoms, 80 k-points): from 9 s (bands at 15 k-points) to 15 s (bands at 80 k-points) on 4 vCPUs (AMD EPYC), summing to 34 s.", "Together these used 6.5 vCPU-minutes."]}}